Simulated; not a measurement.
{"formula": "ZnInGaTeSe3", "space_group": "P1", "property": "dielectric response", "method": {"name": "r²SCAN perturbation theory for the field, and r²SCAN+rVV10 finite displacements for the vibrations, at 0 K", "program": "dft", "known_error": "In our tests against measurements, in r²SCAN, electronic permittivities of main-group and closed-shell compounds were typically 4% too high (65 crystals), and static ones under 20 were 4% off (85, mostly measured at room temperature)."}, "notes": ["The indices and the reflectance, at normal incidence, hold well below the gap and above the vibrations, and the polarisability is by Clausius and Mossotti's relation. A single permittivity is a mean over directions, and the single index and the reflectance follow from the mean electronic permittivity. The principal indices are listed lowest first, and the birefringence is their spread.", "Tensors have x along a and y in the plane of a and b, and a Born tensor is that of the atom at its site's listed position, with a row for each direction of the field. An element's sites are numbered in the structure's order.", "The listed frequencies are harmonic, at Γ and transverse, with each degenerate set given once. Stability away from Γ wasn't calculated.", "The static permittivity is for a cell that keeps its shape, so it leaves out any part from a piezoelectric strain.", "The values leave out spin–orbit coupling.", "The remaining notes are on the crystal's structure and ground state.", "The gap in r²SCAN+rVV10 is typically 20 to 30% too narrow, by our tests.", "With spin–orbit coupling a gap in r²SCAN+rVV10 is usually too narrow, so it needn't be nearer the real one than the gap without."], "structure": {"cell": {"a": 5.818, "b": 5.825, "c": 6.868, "alpha": 113.88, "beta": 113.8, "gamma": 91.31}, "sites": [["Zn", "1a", 0, 0, 0], ["In", "1a", 0.4862, 0.5177, 0.0031], ["Ga", "1a", 0.2585, 0.7765, 0.5142], ["Te", "1a", 0.8811, 0.3746, 0.2923], ["Se", "1a", 0.0983, 0.1192, 0.7326], ["Se", "1a", 0.3786, 0.9176, 0.2747], ["Se", "1a", 0.6223, 0.636, 0.7316]], "relaxed_in": "r²SCAN+rVV10", "starting_structure": "a calculated one from the Open Quantum Materials Database"}, "values": {"static_permittivity": 10.4, "electronic_permittivity": 7.26, "ionic_permittivity": 3.17, "refractive_index": 2.7, "principal_refractive_indices": [2.673, 2.692, 2.72], "birefringence": 0.047, "reflectance_below_the_gap": 0.21, "electronic_polarisability_Å3_per_formula_unit": 30.7, "static_permittivity_tensor": [[10.2, -0.2, 0.1], [-0.2, 10.4, 0], [0.1, 0, 10.7]], "electronic_permittivity_tensor": [[7.21, -0.01, -0.08], [-0.01, 7.26, -0.08], [-0.08, -0.08, 7.32]], "born_charges_e": [{"site": "Zn", "mean": 2.1, "tensor": [[2.19, 0.34, 0], [-0.37, 2.11, -0.02], [-0.05, 0.07, 1.99]]}, {"site": "In", "mean": 2.83, "tensor": [[2.81, -0.54, 0], [0.48, 2.92, -0.03], [0.1, -0.04, 2.77]]}, {"site": "Ga", "mean": 2.59, "tensor": [[2.42, 0.23, 0], [-0.24, 2.43, 0.02], [0.03, -0.01, 2.92]]}, {"site": "Te", "mean": -1.46, "tensor": [[-1.54, 0.35, -0.38], [0.41, -1.35, -0.45], [-0.38, -0.47, -1.48]]}, {"site": "Se1", "mean": -2.02, "tensor": [[-1.88, -0.39, 0.27], [-0.34, -2.08, -0.39], [0.43, -0.48, -2.08]]}, {"site": "Se2", "mean": -2.05, "tensor": [[-2.11, 0.37, 0.61], [0.41, -1.97, 0.51], [0.44, 0.4, -2.06]]}, {"site": "Se3", "mean": -2.0, "tensor": [[-1.89, -0.37, -0.5], [-0.35, -2.05, 0.36], [-0.58, 0.54, -2.06]]}], "infrared_active_frequencies_cm-1": [64, 71, 75, 85, 90, 112, 130, 163, 173, 184, 190, 195, 203, 204, 208, 221, 237, 241], "permittivity_that_each_adds": [0.14, 0.23, 0.1, 0.02, 0.0, 0.18, 0.02, 0.09, 0.08, 0.16, 0.03, 0.39, 0.6, 0.41, 0.24, 0.05, 0.23, 0.21], "other_optical_frequencies_cm-1": [], "highest_polar_longitudinal_frequency_cm-1": 256}, "ground_state": {"method": "r²SCAN+rVV10", "program": "dft", "energy_above_hull_meV_per_atom": 19, "magnetic_order": "none"}, "notes_on_the_results": {"notes": ["Of the 3.17 that the ions add to the mean permittivity, 0.60 comes from the vibration at 203 cm⁻¹ (kinetic energy 39% Se, 34% Zn and 25% In), 0.41 from that at 204 cm⁻¹ (64% Se and 27% In) and 0.39 from that at 195 cm⁻¹ (60% Se and 25% In). The lowest vibration that adds 0.1 or more is at 64 cm⁻¹ (32% Te, 28% Se, 23% In and 11% Zn), and adds 0.14. The polar vibrations' mean frequency, weighted by what each adds and taken over inverse squares, is 134 cm⁻¹.", "The lowest optical vibration's kinetic energy is 32% Te, 28% Se, 23% In and 11% Zn, and the highest one's 59% Ga and 41% Se."]}, "run_times": {"this_property": ["r²SCAN+rVV10 finite-difference Γ-point phonons with their ground state (7 atoms, 96 k-points): 1.9 min on 16 vCPUs (AMD EPYC).", "r²SCAN DFPT permittivity and Born charges with their ground state (7 atoms, 96 k-points, 294-point k-mesh for the density and further k-points of its own for the field's response): 1.9 min on 16 vCPUs (AMD EPYC).", "Together these used 61 vCPU-minutes."]}}